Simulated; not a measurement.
{"formula": "Zr3GeO8", "space_group": "I-42m", "property": "point defect", "of": {"defect": "interstitial Zr"}, "method": {"name": "r²SCAN supercell at one k-point, searched from several starting structures in PBEsol, corrected for its size, and set against HSE06's band edges", "program": "VASP 6.6.1, with our DFT code for the band edges and the permittivity, and pydefect 0.10.1 for the correction", "known_error": "This sort of defect wasn't checked systematically, but donors' levels deeper than 0.1 eV were 0.4 eV from measured ones on average, and anion vacancies' 0.6 eV; formation energies were 0.5 eV off for Schottky and Frenkel pairs, nearly all in halides, and a like calculation of neutral oxygen vacancies was 0.8 eV off."}, "notes": ["Charges from +4 to −4 were calculated, in a supercell of 60 atoms whose images lie 9.5 Å apart. There, at one mean-value k-point, away from Γ, VASP relaxed 35 defect structures with PBEsol, and then, with r²SCAN, the best at each charge that the defect held. A relaxation stops, often at its first step in the second functional, once it is predicted to gain under 4 meV more in the first or 8 meV in the second, and that gain is counted. One that runs out of steps may have up to 50 meV left. The size correction (after Kumagai and Oba) uses a static permittivity of 16 to 27 by axis.", "Each charge's spin was chosen in PBEsol, at a k-point that splits degenerate levels, so a higher one may be the true one. Only its likeliest places were calculated, so a lower one may have been missed. Only the nearest neighbours are listed, so longer bonds may be left out.", "The remaining notes are on the crystal's structure and ground state.", "The gap in r²SCAN is typically 20 to 30% too narrow, by our tests."], "caution": "Some of these results are doubtful; see the notes after them.", "structure": {"cell": {"a": 5.015, "c": 10.493}, "sites": [["Zr", "2a", 0, 0, 0], ["Zr", "4d", 0, 0.5, 0.25], ["Ge", "2b", 0, 0, 0.5], ["O", "8i", 0.1961, 0.1961, 0.1598], ["O", "8i", 0.2132, 0.2132, 0.4113]], "relaxed_in": "r²SCAN", "starting_structure": "a measured one from the Crystallography Open Database"}, "values": {"stable_charges": null, "transition_levels": null, "formation_energy_with_fermi_level_at_valence_band_top_eV": null, "formation_energy_with_fermi_level_in_mid_gap_eV": null}, "ground_state": {"method": "r²SCAN", "program": "our DFT code", "energy_above_hull_meV_per_atom": 2, "magnetic_order": "none"}, "notes_on_the_results": {"notes": ["The band edges are HSE06's, by our DFT code, 5.7 eV apart. Aligned by the mean electrostatic potential, HSE06's valence-band top lies 0.74 eV below r²SCAN's, and its conduction-band bottom 0.39 eV above r²SCAN's, whose gap is 4.60 eV with the supercell's settings. Unless it is said below, a deep level stays put while those edges move, so its depth changes by that edge's shift.", "The defect's levels aren't settled, since at a charge of −4 the whole cell rearranged. Started from the same rearrangement, the perfect supercell gains nothing that matters in PBEsol, so the rearrangement is the defect's own, and reaches too far for this cell.", "The study goes on without counting those runs of the defect, so none of the numbers below is settled. As the Fermi level rises through the gap, the defect's charge goes from +4 to +3, then +2, then 0, then −2, then −3. (+4/+3) lies 2.62 eV above the valence-band top and 3.10 eV below the conduction-band bottom. (+3/+2) lies 3.12 eV above the valence-band top and 2.61 eV below the conduction-band bottom. (+2/0) lies 4.24 eV above the valence-band top and 1.48 eV below the conduction-band bottom. It takes more than one electron at once (negative U), and there the charge +1 lies 0.44 eV higher. (0/−2) lies 4.80 eV above the valence-band top and 0.93 eV below the conduction-band bottom. It takes more than one electron at once (negative U), and there the charge −1 lies 0.78 eV higher. (−2/−3) lies 5.61 eV above the valence-band top and 0.11 eV below the conduction-band bottom.", "At a charge of +4, it has 8 O at 2.08 to 2.31 Å. At a charge of +3, with one unpaired electron and 47% of the atoms' spin on one Zr, it has 8 O at 2.12 to 2.32 Å. At a charge of +2, it has 8 O at 2.16 to 2.32 Å. At a charge of 0, it has 8 O at 2.15 to 2.57 Å and 1 Ge at 2.58 Å. At a charge of −2, it has 7 O at 2.16 to 2.39 Å and 1 Ge at 2.59 Å, and 2 O atoms have moved 0.8 to 0.9 Å off their sites.", "Formation energy, not settled: 6.31 eV with the Fermi level in mid-gap (−4.90 eV at the valence-band top and 7.36 eV at the conduction-band bottom), under the conditions of growth that favour the defect most, with a chemical potential, counted from the element at 0 K, of −5.65 eV for Zr, in equilibrium with elemental Ge and solid ZrO₂ from the Materials Project. Under the conditions that favour it least, it costs 3.38 eV more. Where the energy is below zero, the defect would form until it had moved the Fermi level. These energies put the crystal 2 meV per atom above its competing phases of other formulas, which is within the functional's error, so it is taken as level with them, which narrows the chemical potentials' range or fixes them.", "At a charge of +4 the defect can capture an electron from the conduction-band bottom, which frees 3.10 eV. Its luminescence isn't settled, since its levels aren't, so these numbers are only for information. The atoms then move, by 1.6 amu^½ Å in mass-weighted distance, and give 0.76 eV to phonons, so the emission peaks at 2.35 eV. Of that relaxation, 0.33 eV is the correction for the cell's size, mostly for the ions' polarisation beyond it. The motion and its forces are only those within the cell. By the forces that set off that motion, the phonons' mean energy is 66 meV, and so the Huang–Rhys factor is 11. That makes the band 0.53 eV wide at half its height in the cold, and 0.57 eV at 300 K. The two states' parabolas cross 1.8 eV up, which is the classical barrier to capture without light. Any error in HSE06's gap passes into these energies.", "At a charge of −4 at least one starting structure didn't settle, or rearranged the whole cell, and is left out. Where Zr has a partly filled d or f shell, its levels are less sure, since r²SCAN misplaces such a shell. That near the conduction-band bottom, and at so high a charge, (−2/−3) may not lie in the gap at all, given the error of the correction for the cell's size.", "These further numbers aren't settled. Another state at a charge of −4 isn't counted, since the whole cell rearranged. If it is counted, then by r²SCAN's own states, at +4, +3, +2, +1, 0, −1, −2, −3 and −4, (0/−4) lies 0.94 eV below the conduction-band bottom."]}, "run_times": {"this_property": ["Our DFT code, r²SCAN single point (12 atoms, 75 k-points): 4 s on 4 vCPUs (AMD EPYC 9R45).", "Our DFT code, HSE06 single point with band energies (12 atoms, 75 k-points, bands at 6 k-points): 53 s on 16 vCPUs (AMD EPYC).", "Our DFT code, r²SCAN single point with band energies (12 atoms, 147 k-points, bands at 4 k-points): 10 s on 4 vCPUs (Intel Xeon 6975P-C).", "Our DFT code, r²SCAN DFPT Γ-point phonons, permittivity and Born charges with their ground state (12 atoms, 75 k-points, 75-point k-mesh for the density and further k-points of its own for the field's response): 77 s on 4 vCPUs (Intel Xeon Platinum 8488C).", "pydefect, finite-size charge corrections, 42 runs: 2 to 3 s each on 4 vCPUs, summing to 88 s.", "Its runs, timed or not, include those on the perfect crystal, and any on an element, but not those behind its hull of competing phases."]}}